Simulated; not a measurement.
{"subject": "InAs with C on 1.56% of the As sites (2.8×10²⁰ cm⁻³)", "series": ["Dopants on 1.56% of the As sites of InAs (2.8×10²⁰ cm⁻³)", "C on As in InAs"], "host": {"name": "InAs", "space_group": "F-43m", "conventional_vectors_ang": {"a": [6.082, 0.0, 0.0], "b": [0.0, 6.082, 0.0], "c": [0.0, 0.0, 6.082]}, "about": "Its lattice was relaxed beforehand in our DFT code, with r²SCAN+rVV10.", "conduction_edge_at": "Γ", "valence_edge_at": "Γ"}, "cell": {"about": "One neutral dopant in a periodic cell with the undoped lattice, so the dopants form an ordered array, all of them substitutional, with no pairs, clusters or compensating defects. It doesn't show whether so much can be dissolved, or how much of it would be active in a real sample. In particular, one neutral dopant can't form a negative DX centre by taking another's electron.", "formula": "In64As63C", "nearest_dopants_apart_ang": 17.2, "vectors_ang": [[0.0, 12.165, 12.165], [12.165, 0.0, 12.165], [12.165, 12.165, 0.0]]}, "structure": {"method": "r²SCAN in VASP 6.6.1 (our patched build), on a k-mesh of 3×3×3, through Γ, with our own optimiser. PBEsol first relaxed 6 starts with no symmetry in a cell of 64 atoms: the dopant on its site, with its neighbours moved out or in, with a bond broken in either of two ways, and shaken. r²SCAN then relaxed the lowest few there, each with the symmetry that it nearly had, and the best once more with no symmetry and a bond stretched. The lowest, and up to three others that might be lower at this concentration, were then relaxed in this cell. A form with less symmetry is taken only if it's lower by about 0.03 eV. In r²SCAN, a dopant whose valence differs from the replaced atom's began with a moment, and unless one is given lost it, or was lower without it. A hybrid's own relaxation, which wasn't run, might trap a carrier that this leaves free.", "site": "As site, beside 4 In", "point_group": "-43m", "keeps_the_site's_symmetry": true, "dopant's_move_ang": 0.0, "bonds_ang": ["In 2.233", "In 2.233", "In 2.233", "In 2.233"], "the_replaced_atom's_bonds_ang": ["In 2.634", "In 2.634", "In 2.634", "In 2.634"], "atoms_near_the_dopant_ang": ["C 0.000 0.000 0.000", "In -1.289 1.289 1.289", "In 1.289 -1.289 1.289", "In -1.289 -1.289 -1.289", "In 1.289 1.289 -1.289"]}, "lattice_strain": {"method": "r²SCAN in VASP 6.6.1 (our patched build): the doped cell's stress, less the undoped cell's and corrected for the plane waves' cutoff and the forces left on its atoms, over the host's stiffness. This is the strain that would free the cell, to first order, averaged over the dopant's orientations. It includes the free carriers' own effect. The bands below are at the undoped lattice, and the gap's further change is the undoped host's under this strain, in r²SCAN.", "known_error": "Against measured lattices, for 17 dopants in Si, Ge, diamond, GaAs, GaSb and two oxides, the median error in the strain over the dopants' density was 0.25 Å³, or 9%, with every sign right, which passed our check. In those oxides, Nb's in SrTiO₃ was 1% too large, and Sn's in In₂O₃ 37% too small. It has no layered host.", "mean_linear_strain_percent": -0.275, "linear_strain_over_the_dopants'_density_ang3": -9.9, "gap's_further_change_eV": 0.045}, "bands": {"method": "Each method is a self-consistent run in VASP 6.6.1 (our patched build) on the structure above, with a Gaussian smearing of 0.08 eV and no spin–orbit coupling. Our own script unfolds its orbitals by projecting them on the host's Bloch states. A doped cell's band edge is where most of the weight of the host's edge state has gone, so the dopant's own states may lie in the gap beyond it. Where the dopant splits degenerate states, an edge or valley is the mean of those that fold onto one k-point of the cell. Changes are from the same cell with no dopant, and an edge's own shift is against the mean potential at the cores of the host's atoms beyond the dopant's neighbours. A share on an atom is that of the weight within all the atoms' spheres. Carriers count as free where over half of their orbital (or 35%, if that gives a whole number of them) lies on the host's few states nearest the edge, or nearly all on its nearest dozen, and the edge itself holds some. Two filled orbitals that share one such state evenly count as one. The plane waves reach 430 eV, with the PAW files As_GW, C_GW and In_d_GW. The undoped host's Fermi surface for that many carriers comes from fine k-meshes of its primitive cell, in the same method, at 0 K, and gives the rigid bands' values. The unfolded band's shift and slope at 4 pairs of k-points then give the values with the dopant, and those with the same carriers in a uniform background in its place. Those points lie away from the array's Bragg planes, on HSE06's surface for the nearest of 0.5, 1, 2 or 3 carriers in the cell. An ordered array also slows an orbital just by mixing in the host's states that it folds nearby, as a random alloy wouldn't. So the slope is divided by that which the same mixture of up to 14 of the nearest would have in the rigid bands. The Fermi level and the edges keep the array's repulsion between those states, except among nearly level ones, whose mean is taken. The optical mass is ne²/ε₀ωp², with ωp unscreened, so a measured plasma edge lies lower by about √ε∞. It has no enhancement by phonons. None of these functionals has the carriers' dynamical screening, which narrows a real doped crystal's gap, and only the hybrid has part of their exchange. The absorption edge is the lowest vertical transition that the carriers don't block, whether or not it's allowed, with no excitons or band tails. The band that holds no carriers is taken to shift as its edge does. The array folds host states near the valence edge onto each other, and the dopant's self-consistent potential mixes them. The scattering potential is the root-mean-square matrix element between those that first become nearly level, about 0.17 eV from the edge and 0.45 Å⁻¹ apart, times the cell's volume. Where a second band is nearly level at the same wavevector, the mean includes the element with it too, which may be zero by symmetry. In the Born approximation the rate of scattering between them goes as its square. It isn't a mobility, and says nothing of scattering between other states. It's left out where the dopant mixes them strongly with further levels.", "known_error": "The masses missed our check against measured plasma energies: for 10 pairs of host and dopant, HSE06's median error was 32%, and the meta-GGAs' 19 to 34%. In HSE06, Mo in In₂O₃ got no mass, and counts as a miss. P in Ge was within 1%, Sn in In₂O₃ about 10% too light, C in GaAs 45% too heavy, and Nb in SrTiO₃ 65% too light. Two labs' masses for Al in ZnO themselves differ by a factor of 1.8. The rise of the absorption edge, or of the Fermi level over the valence edge, missed our check: for 10 donors in oxides and GaN, HSE06's was always above the measured one, by a median of 0.24 eV, or 82%, and the meta-GGAs' by 0.23 to 0.29 eV. It had the right order in 39 of the 41 pairs of one lab's samples that differ by over 0.05 eV. The gap's narrowing by carriers missed our check: for Si in β-Ga₂O₃ and Zn in GaAs, HSE06 gave only about 12% of that inferred from measurements, and the meta-GGAs about 5%. In our tests on F in ZnO and Al in Si, a cutoff of 620 eV with finer grids moved the meta-GGAs' change of gap, Fermi level and mass by at most 1%. For Al in 54 atoms of Si, a finer k-mesh moved HSE06's by 3%, 1% and under 1%. The array's shape matters. For 147 dopants in two shapes of cell, scaled to one concentration, r²SCAN's change of gap differed by a median of 0.012 eV (28% of it), and for one in ten by over 0.04 eV, or more than its own size. Between two shapes of cell, for 120 donors and acceptors in r²SCAN, the dopant's effect on the Fermi level differed by a median of 0.006 eV (2% of its depth), and for one in ten by over 0.04 eV (9%). Its effect on the mass differed by under 4% of the mass for nine in ten. ", "r²SCAN, a meta-GGA": {"k_mesh": "3×3×3, through Γ", "spin": "It was run without spin.", "outcome": "Each dopant gives 1 free hole to the host's valence band, or 2.8×10²⁰ cm⁻³.", "gap_change_eV": -0.043, "conduction_edge": {"shift_eV": -0.029, "weight_kept_percent": 98, "on_the_dopant_percent": 1.1}, "valence_edge": {"shift_eV": 0.014, "weight_kept_percent": 99, "on_the_dopant_percent": 1.1}, "free_holes": {"with_the_dopant": {"fermi_level_below_the_valence_edge_eV": 0.111, "fermi_level_below_the_conduction_edge_eV": 0.203, "absorption_edge's_rise_eV": 0.178, "optical_mass_in_electron_masses": 0.464, "unscreened_plasma_energy_eV": 0.908}, "undoped_in_a_uniform_background": {"gap_change_eV": 0.005, "fermi_level_below_the_valence_edge_eV": 0.115, "absorption_edge's_rise_eV": 0.23, "optical_mass_in_electron_masses": 0.457, "unscreened_plasma_energy_eV": 0.916}, "undoped_with_rigid_bands": {"fermi_level_below_the_valence_edge_eV": 0.115, "absorption_edge's_rise_eV": 0.225, "optical_mass_in_electron_masses": 0.455, "unscreened_plasma_energy_eV": 0.917, "states_at_the_fermi_level_per_eV_cm3": 3.7e+21}, "rigid_bands'_change_with_spin_orbit_coupling": {"fermi_level's_depth_eV": 0.083, "optical_mass_percent": 22}}, "band_at_the_fermi_surface": {"slope_over_the_undoped_band's": 0.98, "at_each_pair_of_k_points": [0.98, 0.98, 0.98, 0.98], "with_only_the_seven_nearest_put_down_to_the_array": 0.98, "with_the_array's_own_slowing": 0.98, "weight_kept_percent": 99, "on_the_dopant_percent": 1.1, "mostly_in_its_shell": "p", "on_the_replaced_atom_when_undoped_percent": 1.2}, "scattering_potential_for_holes_eV_ang3": 11.0}, "TASK, a meta-GGA made for band gaps": {"k_mesh": "3×3×3, through Γ", "spin": "It was run without spin.", "outcome": "Each dopant gives 1 free hole to the host's valence band, or 2.8×10²⁰ cm⁻³.", "gap_change_eV": -0.056, "conduction_edge": {"shift_eV": -0.038, "weight_kept_percent": 98, "on_the_dopant_percent": 1.4}, "valence_edge": {"shift_eV": 0.017, "weight_kept_percent": 99, "on_the_dopant_percent": 1.2}, "free_holes": {"with_the_dopant": {"fermi_level_below_the_valence_edge_eV": 0.115, "fermi_level_below_the_conduction_edge_eV": 0.733, "absorption_edge's_rise_eV": 0.164, "optical_mass_in_electron_masses": 0.448, "unscreened_plasma_energy_eV": 0.925}, "undoped_in_a_uniform_background": {"gap_change_eV": 0.006, "fermi_level_below_the_valence_edge_eV": 0.119, "absorption_edge's_rise_eV": 0.229, "optical_mass_in_electron_masses": 0.441, "unscreened_plasma_energy_eV": 0.932}, "undoped_with_rigid_bands": {"fermi_level_below_the_valence_edge_eV": 0.119, "absorption_edge's_rise_eV": 0.224, "optical_mass_in_electron_masses": 0.44, "unscreened_plasma_energy_eV": 0.933, "states_at_the_fermi_level_per_eV_cm3": 3.6e+21}}, "band_at_the_fermi_surface": {"slope_over_the_undoped_band's": 0.98, "at_each_pair_of_k_points": [0.98, 0.98, 0.98, 0.98], "with_only_the_seven_nearest_put_down_to_the_array": 0.98, "with_the_array's_own_slowing": 0.98, "weight_kept_percent": 99, "on_the_dopant_percent": 1.2, "mostly_in_its_shell": "p", "on_the_replaced_atom_when_undoped_percent": 1.2}, "scattering_potential_for_holes_eV_ang3": 13.0}, "LAK, a meta-GGA made for gaps and bonding": {"k_mesh": "3×3×3, through Γ", "spin": "It was run without spin.", "outcome": "Each dopant gives 1 free hole to the host's valence band, or 2.8×10²⁰ cm⁻³.", "gap_change_eV": -0.054, "conduction_edge": {"shift_eV": -0.035, "weight_kept_percent": 98, "on_the_dopant_percent": 1.2}, "valence_edge": {"shift_eV": 0.019, "weight_kept_percent": 99, "on_the_dopant_percent": 1.2}, "free_holes": {"with_the_dopant": {"fermi_level_below_the_valence_edge_eV": 0.107, "fermi_level_below_the_conduction_edge_eV": 0.647, "absorption_edge's_rise_eV": 0.153, "optical_mass_in_electron_masses": 0.479, "unscreened_plasma_energy_eV": 0.894}, "undoped_in_a_uniform_background": {"gap_change_eV": 0.002, "fermi_level_below_the_valence_edge_eV": 0.111, "absorption_edge's_rise_eV": 0.213, "optical_mass_in_electron_masses": 0.471, "unscreened_plasma_energy_eV": 0.902}, "undoped_with_rigid_bands": {"fermi_level_below_the_valence_edge_eV": 0.111, "absorption_edge's_rise_eV": 0.211, "optical_mass_in_electron_masses": 0.47, "unscreened_plasma_energy_eV": 0.902, "states_at_the_fermi_level_per_eV_cm3": 3.8e+21}}, "band_at_the_fermi_surface": {"slope_over_the_undoped_band's": 0.98, "at_each_pair_of_k_points": [0.98, 0.98, 0.98, 0.98], "with_only_the_seven_nearest_put_down_to_the_array": 0.98, "with_the_array's_own_slowing": 0.98, "weight_kept_percent": 99, "on_the_dopant_percent": 1.2, "mostly_in_its_shell": "p", "on_the_replaced_atom_when_undoped_percent": 1.1}, "scattering_potential_for_holes_eV_ang3": 13.0}, "no_result": {"HSE06": "It wasn't run in this cell."}}, "run_times": ["PBEsol relaxation of a doped cell in VASP, 6 runs (64 atoms): 142 to 440 s each on 16 vCPUs (AMD EPYC).", "r²SCAN relaxation of a doped cell in VASP, 3 runs (64 to 128 atoms): 1,217 to 8,568 s each on 32 vCPUs (AMD EPYC).", "r²SCAN bands of the doped cell in VASP (128 atoms): 10,462 s on 32 vCPUs (AMD EPYC).", "r²SCAN bands of the undoped cell in VASP (128 atoms): 3,815 s on 32 vCPUs (AMD EPYC).", "r²SCAN bands of the undoped cell with carriers in a uniform background in VASP (128 atoms): 4,990 s on 32 vCPUs (AMD EPYC).", "TASK bands of the doped cell in VASP (128 atoms): 6,622 s on 32 vCPUs (AMD EPYC).", "TASK bands of the undoped cell in VASP (128 atoms): 5,457 s on 32 vCPUs (AMD EPYC).", "TASK bands of the undoped cell with carriers in a uniform background in VASP (128 atoms): 5,617 s on 32 vCPUs (AMD EPYC).", "LAK bands of the doped cell in VASP (128 atoms): 8,216 s on 32 vCPUs (AMD EPYC).", "LAK bands of the undoped cell in VASP (128 atoms): 8,144 s on 32 vCPUs (AMD EPYC).", "LAK bands of the undoped cell with carriers in a uniform background in VASP (128 atoms): 6,348 s on 32 vCPUs (AMD EPYC).", "r²SCAN stress of the doped cell in VASP (128 atoms): 5,264 s on 32 vCPUs (AMD EPYC).", "r²SCAN stress of the undoped cell in VASP (128 atoms): 8,102 s on 32 vCPUs (AMD EPYC)."]}